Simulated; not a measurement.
{"property": "formation energy and charge levels of a defect in a 2D semiconductor or insulator", "host": "monolayer HfS₂ (1T)", "formula": "HfS2", "defect": "Co on a site of Hf beside O on a site of S", "symbol": "Co_Hf–O_S", "series": ["Atoms on a site of Hf, beside O on a site of S, in monolayer HfS₂, with what is put in changing", "Monolayers with Co on the site of a cation beside O on the site of an anion, with the host changing"], "method": "Plane-wave PAW DFT in our DFT code, on a free-standing monolayer that repeats only in its plane, with no symmetry and no vibrations. r²SCAN+rVV10 made 103 rough relaxations in a cell of 36 sites at one k-point, from different sites, remade bonds, random moves and net spins, and from the lowest neutral shapes among 120 relaxations in a learned potential. The search had no starts from the learned potential PET-MAD. In 3,051 other cases its starts gave a neutral form over 0.1 eV (4% of a typical gap) below the other first starts' in 1.0%, and such a form of another defect in 2.4%. That test covered only neutral states. r²SCAN+rVV10 relaxed the lowest few at each charge in the main cell of 108 sites at Γ, and HSE06, which has no dispersion here, relaxed the lowest few of those, and each charge's shape at the next. r²SCAN+rVV10 also tried HSE06's lowest. rev-vdW-DF2 relaxed only r²SCAN+rVV10's lowest, or failing that HSE06's. Each of these three functionals has its own lattice, which is held. Forces were brought under 0.025 eV/Å. The charges from −2 to +2 were tried. The screened hybrid is a single point on HSE06's structure. It is r²SCAN with a share of exact exchange that follows the sheet's calculated screening, from 10% at short range to 100% at long range. Spin–orbit coupling is only in the values that name it, which are single points with any moment along the normal. Each listed charge's lowest state in the main cell was tested by our DFT code's search for lower electronic states. A charged cell is corrected to a lone defect by our own form of the dielectric-slab correction (after Komsa and others, Phys. Rev. X 4, 031044), with r²SCAN+rVV10's static polarisabilities and the far atoms' potentials.", "lab_check_and_known_error": "This kind missed its lab check for levels, sites and ionisation energies, and passed it for the type of doping. The levels were measured by tunnelling in Mo and W dichalcogenides on substrates, while these sheets are free, and are themselves uncertain by 0.1 to 0.35 eV. With spin–orbit shifts added, HSE06's one-electron levels missed 21 measured depths by 0.30 eV on average (14% of the gap, against a mark of 10%), mostly by being shallower, and ordered 87% of clearly different pairs rightly. Its charge transition levels missed 12 by 0.29 eV (15%), the screened hybrid's by 0.27 (14%), and both ordered only 55% rightly. HSE06 had the measured type of doping in 24 of 26 cases, and the site, shape or spin in 10 of 14, some of them measured on thicker crystals, and two hosts' ionisation energies missed by 3% on average. Before doubtful measurements were set aside those were 25 of 29, 10 of 15 and, for three hosts, 6%. No formation energy was checked against a measurement. In r²SCAN+rVV10, and mostly in Mo and W dichalcogenides, a cell about twice as large moved formation energies and levels by 0.02 eV on average (under 1% of the mean energy or gap), though a shallow carrier's can move by 0.2. In that functional VASP repeated 49 formation energies to 0.02 eV on average (0.7% of their mean size), and 99 levels to under 0.01 eV (0.3% of the gap). In 59 cases from across this kind, a search with three times the starts found an HSE06 state that was over 0.1 eV lower (4% of a typical gap) at 10 of 195 charges, by up to 0.85 eV, though at none in a Mo or W dichalcogenide.", "definitions": "A defect counts as named while its guests stay near their sites and no other atom leaves its own by most of a bond. Other defects of the same atoms, such as swaps, weren't searched in full. Charge transition levels are thermodynamic, between the lowest shapes and spins found at each charge, and include the weakly screened energy of charging a sheet in vacuum. Of the band gaps, only the screened hybrid's and G₀W₀'s have that energy too, so a level just beyond another method's edge (a negative depth) can be inside a free sheet's gap. The screened hybrid's depths can be a few tenths of an eV too large, as its gap is mostly wider than G₀W₀'s and lacks spin–orbit coupling. A substrate or a dielectric would narrow the gap, and make donors and acceptors shallower. A carrier spreads over the cell if its mean weight on the outer half of the atoms is over 60% of that on all. A charge that is only such a carrier isn't counted, and a method that doesn't hold a charge has no value for its levels. A defect that is positive at mid-gap acts as a donor, and one that is negative as an acceptor, while a neutral one may still be a deep trap. There two charges are given where a level lies within 0.1 eV, and a neutral defect's spread carrier counts as given up. The screening length is 2π times the in-plane polarisability. One-electron levels are Kohn–Sham eigenvalues above that method's valence band, aligned by the far atoms with no charge correction. They're among the ten bands on either side of the last filled one, less those that spread over the cell. Without spin or spin–orbit coupling each holds two electrons. HSE06's solid reservoirs have r²SCAN+rVV10's cells, which are scaled to its own minimum unless they hold layers, chains or molecules. In a limit that is rich in one of the host's elements, the monolayer sets the other's, and no further compound is considered. A method in which the monolayer is unstable against its elements has no such limits. Heights count from the bent sheet, and nearest atoms are in Å from the defect's middle, with z along the normal. Moments are Hirshfeld's. A small v is a vacancy.", "notes": ["The functionals differ over magnetic metals, and HSE06 suits them least, so formation energies from metallic Co are less sure, though the levels don't rest on that. In HSE06, r²SCAN+rVV10 and rev-vdW-DF2 that metal has 2.0, 1.7 and 1.6 μB, and a cohesion of 3.2, 4.9 and 5.2 eV an atom.", "Co_Hf–O_S(0) is counted, in r²SCAN+rVV10 and the runs that start from it, with a net spin of 1 μB and another shape. There: One Co lies 0.23 Å along the normal and 0.17 Å sideways from a site of Hf, with 5 S at 2.27, 2.29 (×2) and 2.32 (×2) Å and 4 Hf at 3.51 (×2) and 3.57 (×2) Å. One O lies 0.47 Å inwards and 0.36 Å sideways from a site of S, with 2 Hf at 1.95 Å. Around a taken site of Hf, S–S has closed from 3.63 to 3.17 Å. The two sites are 2.55 Å apart. Of the host's atoms, these have drawn together: Hf–Hf from 3.63 to 3.27 Å. The Co and the O are 2.89 Å apart.", "Co_Hf–O_S(0) ended with other moments in rev-vdW-DF2 than it started with.", "In HSE06 the level to the charge +2 lies well inside the valence band, and isn't listed.", "In HSE06 the charge +1 is stable over less than 0.15 eV, which is within the method's error."], "host_values": {"lattice_constants_Å": {"HSE06": [3.649], "r²SCAN+rVV10": [3.633], "rev-vdW-DF2": [3.629]}, "bonds_in_HSE06_Å": {"Hf–S": [2.55]}, "band_gap_eV": {"HSE06": 2.18, "screened hybrid": 3.05, "r²SCAN+rVV10": 1.63, "rev-vdW-DF2": 1.22, "r²SCAN+rVV10 with spin–orbit coupling": 1.56, "G₀W₀ from r²SCAN, on HSE06's structure": 3.04}, "valence_band_from_the_vacuum_eV": {"HSE06": -7.06, "screened hybrid": -7.5, "r²SCAN+rVV10": -6.71, "rev-vdW-DF2": -6.52, "r²SCAN+rVV10 with spin–orbit coupling": -6.64}, "static_screening_length_in_r²SCAN+rVV10_Å": 101.8, "carriers_trapped_by_the_perfect_sheet": {"about": "In the same cells and methods, the sheet with no defect was searched for a pair of holes or of electrons that traps itself, from joined atoms and broken bonds, and in HSE06 for a single carrier, from a few distortions. A positive depth means that they are lower trapped than in the band, and a negative one that the state is metastable. No barrier to trapping was calculated, and none of this was checked against a measurement.", "states": [{"carriers": "two holes", "structure_in_HSE06": "Of the host's atoms, these have drawn together: S–S from 3.65 to 2.09 Å. Of the host's atoms, these have drawn apart: Hf–S from 2.55 to 3.66 Å (×2). The sheet bends by 0.2 Å across the cell.", "transition": "(+2/0)", "above_the_valence_band_eV": {"HSE06": -0.27, "screened hybrid": 0.06, "r²SCAN+rVV10": -0.7}}]}, "formation_energy_eV_per_formula_unit": {"HSE06": -5.32, "r²SCAN+rVV10": -5.21, "rev-vdW-DF2": -4.72}}, "formation_energy_when_neutral_eV": {"caution": "Some of these results are doubtful; see the notes after them.", "from hcp Co, O₂ gas, hcp Hf and α-S": {"HSE06": 3.15, "r²SCAN+rVV10": 3.59, "rev-vdW-DF2": 2.99}, "on the two limits": "They are lower bounds, since a guest's own compounds with the host's elements may form first, which can raise them by several eV.", "Hf-rich, with Co from hcp Co and O from O₂ gas": {"HSE06": 0.49, "r²SCAN+rVV10": 0.98, "rev-vdW-DF2": 0.64}, "S-rich, with Co from hcp Co and O from O₂ gas": {"HSE06": -2.17, "r²SCAN+rVV10": -1.62, "rev-vdW-DF2": -1.72}, "notes_on_the_results": {"caution": ["At the charge 0, r²SCAN+rVV10 has another shape or spin than HSE06, and rev-vdW-DF2 starts from that."]}}, "energy_to_part_it_into_its_two_neutral_defects_eV": {"HSE06": 0.12, "r²SCAN+rVV10": -0.37, "rev-vdW-DF2": -0.33}, "charge_with_the_Fermi_level_at_mid_gap": {"HSE06": "-1", "screened hybrid": "-1", "r²SCAN+rVV10": "-1", "rev-vdW-DF2": "-1"}, "charges_stable_within_the_gap": {"HSE06": [1, 0, -1, -2], "screened hybrid": [1, 0, -1, -2]}, "charge_transition_levels": [{"transition": "(+1/0)", "caution": "Some of these results are doubtful; see the notes after them.", "from_the_vacuum_eV": {"HSE06": -6.92, "screened hybrid": -6.82, "r²SCAN+rVV10": -6.75, "rev-vdW-DF2": -6.91, "r²SCAN+rVV10 with spin–orbit coupling": -6.75}, "above_the_valence_band_eV": {"HSE06": 0.14, "screened hybrid": 0.67, "r²SCAN+rVV10": -0.04, "rev-vdW-DF2": -0.39, "r²SCAN+rVV10 with spin–orbit coupling": -0.11}, "below_the_conduction_band_eV": {"HSE06": 2.04, "screened hybrid": 2.38, "r²SCAN+rVV10": 1.67, "rev-vdW-DF2": 1.61, "r²SCAN+rVV10 with spin–orbit coupling": 1.68}, "notes_on_the_results": {"caution": ["At the charge 0, r²SCAN+rVV10 has another shape or spin than HSE06, and rev-vdW-DF2 starts from that."]}}, {"transition": "(0/-1)", "caution": "Some of these results are doubtful; see the notes after them.", "from_the_vacuum_eV": {"HSE06": -6.28, "screened hybrid": -6.5, "r²SCAN+rVV10": -6.41, "rev-vdW-DF2": -6.02, "r²SCAN+rVV10 with spin–orbit coupling": -6.41}, "above_the_valence_band_eV": {"HSE06": 0.78, "screened hybrid": 1.0, "r²SCAN+rVV10": 0.3, "rev-vdW-DF2": 0.5, "r²SCAN+rVV10 with spin–orbit coupling": 0.23}, "below_the_conduction_band_eV": {"HSE06": 1.4, "screened hybrid": 2.06, "r²SCAN+rVV10": 1.33, "rev-vdW-DF2": 0.73, "r²SCAN+rVV10 with spin–orbit coupling": 1.33}, "notes_on_the_results": {"caution": ["At the charge 0, r²SCAN+rVV10 has another shape or spin than HSE06, and rev-vdW-DF2 starts from that."]}}, {"transition": "(-1/-2)", "from_the_vacuum_eV": {"HSE06": -5.75, "screened hybrid": -5.68, "r²SCAN+rVV10": -5.38, "rev-vdW-DF2": -5.07, "r²SCAN+rVV10 with spin–orbit coupling": -5.38}, "above_the_valence_band_eV": {"HSE06": 1.31, "screened hybrid": 1.81, "r²SCAN+rVV10": 1.33, "rev-vdW-DF2": 1.45, "r²SCAN+rVV10 with spin–orbit coupling": 1.26}, "below_the_conduction_band_eV": {"HSE06": 0.87, "screened hybrid": 1.24, "r²SCAN+rVV10": 0.3, "rev-vdW-DF2": -0.23, "r²SCAN+rVV10 with spin–orbit coupling": 0.3}}], "agreement_of_the_methods": "HSE06, r²SCAN+rVV10 and rev-vdW-DF2 agree on the sign of the formation energy from the elements, and span 0.60 eV, or 17% of the largest. HSE06, screened hybrid, r²SCAN+rVV10 and rev-vdW-DF2 agree on its charge at mid-gap. From the vacuum, the 4 functionals' (+1/0) levels span 0.17 eV, or 8% of HSE06's gap. From the vacuum, the 4 functionals' (0/-1) levels span 0.48 eV, or 22% of HSE06's gap. From the vacuum, the 4 functionals' (-1/-2) levels span 0.68 eV, or 31% of HSE06's gap.", "states": [{"charge": 1, "method": "HSE06", "net_spin_μB": 2, "structure": "One Co lies 0.43 Å along the normal and 0.57 Å sideways from a site of Hf, with 5 S at 2.21 (×2), 2.29, 2.33 and 2.42 Å and 2 Hf at 3.18 and 3.33 Å. One O lies 0.31 Å inwards and 0.45 Å sideways from a site of S, with 2 Hf at 1.94 Å. The two sites are 2.54 Å apart. Of the host's atoms, these have drawn together: S–S from 3.56 to 2.13 Å. The sheet bends by 0.3 Å across the cell. The Co and the O are 3.42 Å apart.", "largest_moments_μB": ["Co 2.08", "S -0.10", "S -0.10", "S 0.06"], "Bader_charges_e": ["Co +0.95", "O -1.24"], "one_electron_levels_in_the_gap_eV": {"HSE06": ["0.90: up, empty, 72% on S, 21% on Co, 7% on Hf", "2.04: down, empty, 39% on S, 33% on Co, 27% on Hf"], "r²SCAN+rVV10 with spin–orbit coupling": ["0.56: empty", "0.84: empty", "1.17: empty"]}, "charge_correction_eV": 0.48, "nearest_atoms": ["Co -0.20 -1.46 -0.52", "O 0.20 1.46 1.22", "S 1.78 -1.71 0.85", "S 1.80 -0.37 -0.81", "Hf -1.43 2.04 0.32", "Hf 1.87 2.11 0.47", "S -1.59 0.02 -1.39", "S -1.52 -2.17 1.12", "S 0.18 -3.35 -1.84", "S 0.30 3.09 -1.27", "Hf -1.61 -4.31 -0.36", "S -1.60 4.24 1.56", "Hf -3.48 -1.08 -0.09", "S 2.04 4.28 1.65", "Hf 2.02 -4.32 -0.43", "S -3.42 0.92 1.49", "S 3.91 0.91 1.52", "S -3.49 -3.16 -1.61"], "next_states_found": [{"higher_by_eV": {"HSE06": 0.11}, "net_spin_μB": 2, "structure": "One Co lies 0.49 Å along the normal and 0.17 Å sideways from a site of Hf, with 5 S at 2.28 (×2), 2.34 (×2) and 2.43 Å and 2 Hf at 3.60 Å. One O lies 0.50 Å inwards and 0.37 Å sideways from a site of S, with 2 Hf at 1.94 Å. The two sites are 2.55 Å apart. Of the host's atoms, these have drawn together: Hf–Hf from 3.65 to 3.28 Å and S–S from 3.65 to 2.02 Å. Of the host's atoms, these have drawn apart: Hf–S from 2.55 to 3.48 Å (×2). The sheet bends by 0.2 Å across the cell. The Co and the O are 3.05 Å apart."}, {"higher_by_eV": {"HSE06": 0.15}, "net_spin_μB": 4, "structure": "One Co lies 0.37 Å along the normal and 0.67 Å sideways from a site of Hf, with 5 S at 2.20, 2.24, 2.31, 2.43 and 2.47 Å and 2 Hf at 3.17 and 3.19 Å. One O lies 0.36 Å inwards and 0.43 Å sideways from a site of S, with 2 Hf at 1.95 Å. The two sites are 2.55 Å apart. Of the host's atoms, these have drawn together: S–S from 3.56 to 2.14 Å. The sheet bends by 0.2 Å across the cell. The Co and the O are 3.33 Å apart."}]}, {"charge": 0, "method": "HSE06", "net_spin_μB": 3, "structure": "One Co lies 0.52 Å along the normal and 0.66 Å sideways from a site of Hf, with 5 S at 2.29, 2.34 (×2), 2.40 and 2.60 Å and 2 Hf at 3.10 and 3.14 Å. One O lies 0.39 Å inwards and 0.43 Å sideways from a site of S, with 2 Hf at 1.94 Å. The two sites are 2.55 Å apart. Of the host's atoms, these have drawn together: S–S from 3.56 to 2.15 Å. The sheet bends by 0.2 Å across the cell. The Co and the O are 3.40 Å apart.", "largest_moments_μB": ["Co 2.52", "S 0.09", "S 0.09", "S 0.06", "S 0.05"], "Bader_charges_e": ["Co +0.98", "O -1.24"], "one_electron_levels_in_the_gap_eV": {"HSE06": [], "r²SCAN+rVV10 with spin–orbit coupling": ["0.25: empty", "0.68: empty", "1.04: empty", "1.31: empty", "1.53: empty"]}, "nearest_atoms": ["Co -0.24 -1.45 -0.62", "O 0.24 1.45 1.08", "S 1.89 -1.73 0.84", "S 1.91 -0.41 -0.85", "Hf 1.93 2.08 0.37", "Hf -1.37 2.01 0.14", "S -1.64 0.10 -1.56", "S 0.22 -3.40 -1.83", "S -1.52 -2.18 1.22", "S 0.39 3.12 -1.38", "Hf -1.54 -4.24 -0.22", "Hf -3.32 -1.06 -0.10", "S -1.53 4.21 1.47", "S 2.09 4.25 1.57", "S -3.33 0.98 1.43", "Hf 2.08 -4.27 -0.41", "S 3.98 0.96 1.51", "S -3.41 -3.18 -1.58", "Hf 4.24 -1.10 0.02", "Hf 0.28 5.24 0.02"], "next_states_found": [{"higher_by_eV": {"HSE06": 0.42}, "net_spin_μB": 1, "structure": "One Co lies 0.18 Å along the normal from a site of Hf, with 5 S at 2.33 (×4) and 2.37 Å and 4 Hf at 3.56 (×2) and 3.58 (×2) Å. One O lies 0.53 Å inwards and 0.31 Å sideways from a site of S, with 2 Hf at 1.96 Å. Around a taken site of Hf, S–S has closed from 3.65 to 3.19 Å. The two sites are 2.55 Å apart. Of the host's atoms, these have drawn together: Hf–Hf from 3.65 to 3.29 Å. The Co and the O are 2.67 Å apart. Its moments are opposed (a broken-symmetry state), so this isn't a true gap between multiplets."}, {"higher_by_eV": {"HSE06": 0.52}, "net_spin_μB": 1, "structure": "One Co lies 0.19 Å along the normal and 0.21 Å sideways from a site of Hf, with 5 S at 2.34 (×2), 2.37 (×2) and 2.45 Å and 4 Hf at 3.44 (×2) and 3.55 (×2) Å. One O lies 0.42 Å inwards and 0.43 Å sideways from a site of S, with 2 Hf at 1.94 Å. The two sites are 2.55 Å apart. Of the host's atoms, these have drawn together: Hf–Hf from 3.65 to 3.28 Å. The Co and the O are 3.01 Å apart. Its moments are opposed (a broken-symmetry state), so this isn't a true gap between multiplets."}]}, {"charge": -1, "method": "HSE06", "net_spin_μB": 2, "structure": "One Co lies 0.18 Å along the normal and 0.20 Å sideways from a site of Hf, with 5 S at 2.34 (×2), 2.37 (×2) and 2.47 Å and 4 Hf at 3.44 (×2) and 3.54 (×2) Å. One O lies 0.43 Å inwards and 0.42 Å sideways from a site of S, with 2 Hf at 1.95 Å. The two sites are 2.54 Å apart. Of the host's atoms, these have drawn together: Hf–Hf from 3.65 to 3.28 Å. The Co and the O are 3.01 Å apart.", "largest_moments_μB": ["Co 2.17", "S 0.08", "S -0.07", "S -0.07", "S -0.07", "S -0.07"], "Bader_charges_e": ["Co +1.03", "O -1.25"], "one_electron_levels_in_the_gap_eV": {"HSE06": ["1.35: up, empty, 67% on S, 22% on Co, 11% on Hf"], "r²SCAN+rVV10 with spin–orbit coupling": ["0.95: empty", "1.12: empty"]}, "charge_correction_eV": 0.47, "nearest_atoms": ["Co 0.00 -1.37 -0.22", "O 0.00 1.37 1.03", "Hf -1.64 1.97 0.17", "Hf 1.64 1.97 0.17", "S 1.64 -2.21 1.27", "S -1.64 -2.21 1.27", "S 1.65 -0.15 -1.34", "S -1.65 -0.15 -1.34", "S 0.00 -3.39 -1.65", "S 0.00 3.12 -1.43", "S -1.81 4.16 1.49", "S 1.81 4.16 1.48", "Hf 1.77 -4.31 -0.18", "Hf -1.77 -4.31 -0.18", "Hf -3.52 -1.15 -0.01", "Hf 3.52 -1.16 -0.01", "S 3.59 0.92 1.47", "S -3.59 0.92 1.47", "Hf 0.00 5.18 0.02"], "next_states_found": [{"higher_by_eV": {"HSE06": 0.48}, "net_spin_μB": 4, "structure": "One Co lies 0.28 Å along the normal and 0.26 Å sideways from a site of Hf, with 5 S at 2.32, 2.37, 2.41, 2.46 and 2.53 Å and 4 Hf at 3.42 (×2) and 3.56 (×2) Å. One O lies 0.48 Å inwards and 0.41 Å sideways from a site of S, with 2 Hf at 1.94 Å. The two sites are 2.55 Å apart. Of the host's atoms, these have drawn together: Hf–Hf from 3.65 to 3.29 Å. The Co and the O are 3.05 Å apart."}, {"higher_by_eV": {"HSE06": 0.5}, "net_spin_μB": 0, "structure": "One Co lies 0.12 Å along the normal and 0.14 Å sideways from a site of Hf, with 5 S at 2.24, 2.32 (×2) and 2.34 (×2) Å and 5 Hf at 3.49 (×2), 3.52 (×2) and 3.61 Å. One O lies 0.53 Å inwards and 0.31 Å sideways from a site of S, with 2 Hf at 1.96 Å. The two sites are 2.55 Å apart. Of the host's atoms, these have drawn together: Hf–Hf from 3.65 to 3.28 Å. The Co and the O are 2.76 Å apart."}]}, {"charge": -2, "method": "HSE06", "net_spin_μB": 3, "structure": "One Co lies 0.25 Å along the normal and 0.22 Å sideways from a site of Hf, with 5 S at 2.42, 2.48 (×2) and 2.54 (×2) Å and 4 Hf at 3.39 (×2) and 3.51 (×2) Å. One O lies 0.53 Å inwards and 0.39 Å sideways from a site of S, with 2 Hf at 1.95 Å. The two sites are 2.55 Å apart. Of the host's atoms, these have drawn together: Hf–Hf from 3.65 to 3.29 Å. The Co and the O are 2.96 Å apart.", "largest_moments_μB": ["Co 2.62", "S 0.06", "S 0.06", "S 0.06", "S 0.06", "S 0.06"], "Bader_charges_e": ["Co +1.07", "O -1.26"], "one_electron_levels_in_the_gap_eV": {"HSE06": ["0.22: up, filled, 78% on S, 13% on Co, 8% on Hf"], "r²SCAN+rVV10 with spin–orbit coupling": ["0.07: filled", "0.13: filled", "0.43: filled"]}, "charge_correction_eV": 1.9, "nearest_atoms": ["Co 0.00 -1.36 -0.30", "O 0.00 1.36 0.86", "Hf 1.65 1.95 0.00", "Hf -1.65 1.95 0.00", "S 0.00 -3.41 -1.59", "S 1.75 -2.21 1.34", "S -1.75 -2.21 1.35", "S -1.77 -0.09 -1.47", "S 1.77 -0.08 -1.47", "S 0.00 3.17 -1.56", "S -1.80 4.14 1.40", "S 1.81 4.14 1.40", "Hf 1.78 -4.24 -0.06", "Hf -1.77 -4.24 -0.06", "Hf 3.50 -1.12 -0.04", "Hf -3.50 -1.13 -0.04", "S 3.58 0.98 1.40", "S -3.58 0.97 1.40", "Hf 0.00 5.18 -0.05"], "next_states_found": [{"higher_by_eV": {"HSE06": 0.58}, "net_spin_μB": 1, "structure": "One Co lies 0.13 Å along the normal and 0.26 Å sideways from a site of Hf, with 5 S at 2.39 (×3), 2.40 and 2.50 Å and 4 Hf at 3.33 (×2) and 3.48 (×2) Å. One O lies 0.44 Å inwards and 0.46 Å sideways from a site of S, with 2 Hf at 1.94 Å. The two sites are 2.54 Å apart. Of the host's atoms, these have drawn together: Hf–Hf from 3.65 to 3.28 Å. The Co and the O are 3.05 Å apart."}]}], "lowest_neutral_shapes_of_the_search": [{"method": "r²SCAN+rVV10, roughly, in the small cell", "above_the_lowest_eV": 0.0, "net_spin_μB": 1, "structure": "One Co lies 0.16 Å along the normal from a site of Hf, with 5 S at 2.31 (×3) and 2.32 (×2) Å and 4 Hf at 3.54 (×2) and 3.59 (×2) Å. One O lies 0.57 Å inwards and 0.24 Å sideways from a site of S, with 2 Hf at 1.97 Å. The two sites are 2.55 Å apart. The Co and the O are 2.60 Å apart."}, {"method": "r²SCAN+rVV10, roughly, in the small cell", "above_the_lowest_eV": 0.04, "net_spin_μB": 3, "structure": "One Co lies 0.27 Å along the normal and 0.34 Å sideways from a site of Hf, with 5 S at 2.24, 2.30 (×2) and 2.33 (×2) Å and 3 Hf at 3.38 (×2) and 3.60 Å. One O lies 0.42 Å inwards and 0.44 Å sideways from a site of S, with 2 Hf at 1.94 Å. The two sites are 2.55 Å apart. Of the host's atoms, these have drawn together: Hf–Hf from 3.63 to 3.28 Å. The Co and the O are 3.17 Å apart."}, {"method": "r²SCAN+rVV10, roughly, in the small cell", "above_the_lowest_eV": 0.31, "net_spin_μB": 3, "structure": "One Co lies 0.36 Å along the normal and 0.68 Å sideways from a site of Hf, with 5 S at 2.28, 2.30 (×2) and 2.42 (×2) Å and 3 Hf at 3.01, 3.12 and 3.59 Å. One O lies 0.40 Å inwards and 0.43 Å sideways from a site of S, with 2 Hf at 1.94 and 1.96 Å. The two sites are 2.54 Å apart. Of the host's atoms, these have drawn together: S–S from 3.56 to 2.18 Å. The sheet bends by 0.1 Å across the cell. The Co and the O are 3.35 Å apart."}], "run_times": ["r²SCAN+rVV10 single point in our DFT code (36 atoms): 14 s on 4 vCPUs (AMD EPYC).", "r²SCAN+rVV10 rough relaxations of the search, up to eight in turn, in our DFT code, 25 runs (36 atoms): 126 to 2,161 s each on 4 vCPUs (AMD EPYC 9755).", "relaxations with a learned potential, and not DFT (36 atoms): 4 s on one shared H100.", "r²SCAN+rVV10 single point in our DFT code, 7 runs (108 atoms): 45 to 489 s each on 16 vCPUs (AMD EPYC, AMD EPYC 9755).", "r²SCAN+rVV10 relaxation in our DFT code, 18 runs (108 atoms): 270 to 1,051 s each on 16 vCPUs (AMD EPYC 9755, Intel Xeon 6975P-C, Intel Xeon Platinum 8488C).", "HSE06 single point in our DFT code (108 atoms): 14 s on one H200.", "HSE06 relaxation in our DFT code, 33 runs (108 atoms): 18 to 78 s each on one H100.", "HSE06 search for a lower electronic state in our DFT code, 6 runs (108 atoms): 78 to 128 s each on one H100.", "r²SCAN+rVV10 search for a lower electronic state in our DFT code, 8 runs (108 atoms): 869 to 3,450 s each on 16 vCPUs (AMD EPYC 9755).", "screened hybrid single point in our DFT code (108 atoms): 819 s on 16 vCPUs (AMD EPYC).", "screened hybrid single point with a search for a lower electronic state in our DFT code, 5 runs (108 atoms): 179 to 261 s each on one H100.", "rev-vdW-DF2 single point in our DFT code (108 atoms): 36 s on 16 vCPUs (AMD EPYC).", "rev-vdW-DF2 relaxation with a search for a lower electronic state in our DFT code, 5 runs (108 atoms): 612 to 980 s each on 16 vCPUs (AMD EPYC 9755).", "r²SCAN+rVV10 spin–orbit single point in our DFT code (108 atoms): 107 s on 32 vCPUs (AMD EPYC).", "r²SCAN+rVV10 spin–orbit single point with a search for a lower electronic state in our DFT code, 5 runs (108 atoms): 67 to 96 s each on one H100."]}